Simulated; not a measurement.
{"formula": "Ba6IrPtAu2", "space_group": "R3", "property": "relaxed structure and formation energy", "method": {"name": "r²SCAN", "program": "our DFT code", "known_error": "On alloys and other crystals with few anions or none in our tests, it missed measured formation enthalpies by 0.05 eV per atom and volumes by 1.5% on average. Its competing phases and elements may have used any of our builds. Put on one zero, their energies agreed within 0.13 meV per atom in nine of ten, but about one magnetic run in fifty ended in another state."}, "notes": ["A learned potential took the relaxation's first steps, and DFT finished it. No distortion of lower symmetry was looked for, except any that an order of spins or orbitals brings, so the crystal may be unstable against one.", "The values with spin–orbit coupling rest on a further run, with no atom moved. All the others leave it out. In our tests on six compounds, our DFT code and VASP differed by 0.01 eV per atom on average in the coupling's effect on the formation energy.", "The hull is built from a list of measured and predicted phases of these elements, in the same method. Most of those were relaxed by a learned potential and then loosely by DFT, which in a few left the potential's cell as it was.", "In our tests the cohesive energies of 22 transition metals missed by 0.4 eV per atom on average, and a compound carries its elements' errors in proportion.", "The states at the Fermi level are averaged over about 0.1 eV.", "A label such as Ba1 counts that element's sites, in the structure's order.", "The formation energy is relative to bcc Ba, fcc Ir, fcc Pt and fcc Au.", "Our list of phases has no other structure of this formula, so none was compared."], "values": {"formation_energy_eV_per_atom": -0.55, "energy_above_hull_meV_per_atom": 61, "cohesive_energy_eV_per_atom": 3.74, "band_gap_eV": 0.0, "states_at_fermi_level_per_eV_per_atom": 0.68, "unenhanced_sommerfeld_coefficient_mJ_per_K2_per_mol_of_atoms": 1.61, "density_g_per_cm3": 6.56, "volume_Å3_per_atom": 40.66, "magnetic_order": "none", "formation_energy_with_spin_orbit_eV_per_atom": -0.513, "band_gap_with_spin_orbit_eV": 0.0, "states_at_fermi_level_with_spin_orbit_per_eV_per_atom": 0.67, "dimensions_of_bonding": 3, "is_polar": true, "nearest_neighbours_Å": {"Ba–Ir": 3.05, "Ba–Pt": 3.17, "Ba–Au": 3.29}, "neighbours": {"Ba1": "1 Ir at 3.05 Å, 1 Pt at 3.21 Å and 2 Au at 3.31 and 3.32 Å", "Ba2": "1 Ir at 3.11 Å, 1 Pt at 3.17 Å and 2 Au at 3.29 and 3.32 Å", "Ir": "6 Ba (3 at 3.05 and 3 at 3.11 Å) [octahedron]", "Pt": "6 Ba (3 at 3.17 and 3 at 3.21 Å) [octahedron]", "Au1": "6 Ba (3 at 3.31 and 3 at 3.32 Å) [octahedron, angles 79 to 101°]", "Au2": "6 Ba (3 at 3.29 and 3 at 3.32 Å) [octahedron, angles 83 to 101°]"}, "lowest_mixture_of_other_formulas": [{"formula": "BaAu", "space_group": "Pnma", "share_of_atoms": 0.4, "formation_energy_eV_per_atom": -0.789, "structure_is_from": "the Materials Project"}, {"formula": "Ba3Pt", "space_group": "R-3", "share_of_atoms": 0.343, "formation_energy_eV_per_atom": -0.579, "structure_is_from": "our own calculations"}, {"formula": "Ba8Ir7", "space_group": "P-6m2", "share_of_atoms": 0.214, "formation_energy_eV_per_atom": -0.312, "structure_is_from": "our own calculations"}, {"formula": "Ba2Pt", "space_group": "R-3m", "share_of_atoms": 0.043, "formation_energy_eV_per_atom": -0.723, "structure_is_from": "Alexandria"}], "energy_above_that_mixture_meV_per_atom": 61}, "structure": {"cell": {"a": 7.975, "c": 22.147}, "sites": [["Ba", "9b", 0.0008, 0.3685, 0], ["Ba", "9b", 0.0412, 0.6954, 0.8365], ["Ir", "3a", 0, 0, 0.2562], ["Pt", "3a", 0, 0, 0.7555], ["Au", "3a", 0, 0, 0.0686], ["Au", "3a", 0, 0, 0.5701]], "relaxed_in": "r²SCAN", "before_relaxation": {"source": "a calculated one from the Alexandria database", "space_group": "R3", "cell": {"a": 8.074, "c": 22.319}, "sites": [["Ba", "9b", 0.0001, 0.3661, 0], ["Ba", "9b", 0.0386, 0.6941, 0.8361], ["Ir", "3a", 0, 0, 0.2548], ["Pt", "3a", 0, 0, 0.7549], ["Au", "3a", 0, 0, 0.0696], ["Au", "3a", 0, 0, 0.5708]]}}, "notes_on_the_results": {"notes": ["No lower state came from starting with parallel spins. The first, coarse run had moments, which died in the relaxation."]}, "run_times": {"relaxation_and_ground_state": ["The learned potential PET-MAD, first guess at the structure, which DFT may not use (10 atoms): 16 s on 4 vCPUs (AMD EPYC).", "Our DFT code, r²SCAN single point, 2 runs (10 atoms): 18 s (98 k-points, light settings) and 35 s (3×3×3 k-mesh, spin-polarised) on 4 vCPUs (AMD EPYC).", "Our DFT code, r²SCAN single point, 2 runs (10 atoms, 98 k-points, spin-polarised, light settings): 11 to 18 s each on 16 vCPUs (AMD EPYC).", "Our DFT code, r²SCAN relaxation, 2 runs (10 atoms): 18 s (245 k-points, 3 steps) and 44 s (100 k-points, spin-polarised, 6 steps) on 16 vCPUs (AMD EPYC).", "Our DFT code, r²SCAN single point with band energies (10 atoms, 5×5×5 k-mesh, bands at 112 k-points): 29 s on 16 vCPUs (AMD EPYC).", "Our DFT code, r²SCAN single point with density of states (10 atoms, 4×4×4 k-mesh, 8×8×8 k-mesh for the density of states): 18 s on 16 vCPUs (AMD EPYC).", "Our DFT code, r²SCAN+SOC single point with density of states (10 atoms, 4×4×4 k-mesh, 8×8×8 k-mesh for the density of states): 54 s on 16 vCPUs (AMD EPYC).", "Together these used 56 vCPU-minutes."]}}